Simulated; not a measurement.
{"formula": "Mo2FeB2", "space_group": "P4/mbm", "property": "pair of antisites", "of": {"defect": "Fe and Mo on each other's sites", "charge": 0}, "method": {"name": "r²SCAN supercell, relaxed in a fixed cell", "program": "dft", "known_error": "It wasn't checked against measurement; in our tests larger cells changed it by up to 0.52 eV, and may change it by more where the two atoms aren't neighbours or leave their sites."}, "notes": ["Two nearby atoms of unlike elements, from among B, Fe and Mo, were exchanged in an antiferromagnetic supercell of 80 atoms that repeats every 10.3 Å, and all atoms were relaxed in the fixed cell.", "The remaining notes are on the crystal's structure and ground state.", "r²SCAN can give a metal moments that are too large, or that the real one lacks, and can choose the wrong order."], "caution": "The crystal's structure or ground state is in some doubt; see the notes after the results.", "values": {"energy_to_exchange_two_nearby_atoms_eV": 1.57}, "structure": {"cell": {"a": 5.797, "c": 3.13}, "sites": [["Mo", "4g", 0.1775, 0.6775, 0], ["Fe", "2b", 0, 0, 0.5], ["B", "4h", 0.3889, 0.8889, 0.5]], "relaxed_in": "r²SCAN", "starting_structure": "a calculated one from the Materials Project"}, "ground_state": {"method": "r²SCAN", "program": "dft", "energy_above_hull_meV_per_atom": 0, "magnetic_order": "antiferromagnetic"}, "notes_on_the_results": {"notes": ["The cheapest pair that stays exchanged is Fe–Mo (2.65 Å), whose exchange takes 1.57 eV.", "The mean distance to the atoms that were nearest to each site goes from 2.34 to 2.37 Å with Mo on Fe's site (4 B) and from 2.33 to 2.30 Å with Fe on Mo's site (6 B).", "The exchanged atoms' moments: Fe +2.7 μB, against −2.5 on its own site. Each is counted in a sphere whose size follows the atom's shortest bond, so part of a change can come from that. It has a net moment of 5.63 μB.", "A learned potential (PET-OMat) gave DFT its first guesses, and found no other low minimum by pushing the atoms around this pair, leaving aside any in which it goes back. Also relaxed: B–Mo (2.34 Å), 4.39 eV higher; B–Mo (4.42 Å) from a pushed guess, 4.65 eV higher. Part of that comparison is only on the relaxation's coarser k-points. B–Mo (2.32 Å) doesn't count, since on relaxing one of the two atoms goes back to its own site. Further pairs were relaxed only with that potential, which puts B–Fe (2.34 Å) and B–Mo (3.88 Å) higher, though it can misrank them.", "The remaining notes are on the crystal's structure and ground state.", "Learned potentials relaxed some other structures of this formula and put them higher, and DFT didn't calculate them, so one may still be lower."]}, "run_times": {"this_property": ["The learned potential PET-OMat, relaxations of a supercell with an antisite pair, 2 runs (80 atoms): 36 s (4 defect positions) and 74 s (2 defect positions) on 16 vCPUs (AMD EPYC).", "r²SCAN relaxation in a fixed cell, 7 runs (80 atoms, 3×3×3 k-mesh, spin-polarised): from 2.7 min (4 steps) to 8.2 min (15 steps) on 16 vCPUs (AMD EPYC), summing to 28 min.", "r²SCAN single point, 12 runs (spin-polarised): from 27 s (20 atoms, 768 k-points) to 14 min (80 atoms, 192 k-points) on 16 vCPUs (AMD EPYC), summing to 48 min.", "r²SCAN single point (20 atoms, 108 k-points, spin-polarised): 25 s on 4 vCPUs (AMD EPYC).", "Together these used 21 vCPU-hours.", "Its runs, timed or not, include those on the perfect crystal."]}}